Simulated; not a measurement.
{"formula": "NaBaAs2", "space_group": "Pnma", "property": "relaxed structure and formation energy", "method": {"name": "r²SCAN+rVV10", "program": "dft"}, "notes": ["A learned potential took the relaxation's first steps, and DFT finished it. No distortion of lower symmetry was looked for, except any that an order of spins or orbitals brings, so the crystal may be unstable against one.", "The hull is built from a list of measured and predicted phases of these elements, in the same method. Most of those were relaxed by a learned potential and then loosely by DFT, which in a few left the potential's cell as it was.", "The states at the Fermi level are averaged over about 0.1 eV.", "A label such as As1 counts that element's sites, in the structure's order.", "The formation energy is relative to bcc Na, bcc Ba and grey As.", "Our list of phases has no other structure of this formula, so none was compared."], "structure": {"cell": {"a": 8.555, "b": 4.628, "c": 11.264}, "sites": [["Na", "4c", 0.0049, 0.25, 0.1111], ["Ba", "4c", 0.1214, 0.25, 0.6298], ["As", "4c", 0.1791, 0.25, 0.3311], ["As", "4c", 0.2345, 0.25, 0.9147]], "relaxed_in": "r²SCAN+rVV10", "before_relaxation": {"source": "a calculated one from the Alexandria database", "space_group": "Pnma", "cell": {"a": 8.791, "b": 4.629, "c": 11.419}, "sites": [["Na", "4c", 0.0014, 0.25, 0.1096], ["Ba", "4c", 0.1212, 0.25, 0.6308], ["As", "4c", 0.1756, 0.25, 0.328], ["As", "4c", 0.2376, 0.25, 0.9163]]}}, "values": {"formation_energy_eV_per_atom": -0.884, "energy_above_hull_meV_per_atom": 42, "cohesive_energy_eV_per_atom": 3.25, "band_gap_eV": 0.0, "states_at_fermi_level_per_eV_per_atom": 0.23, "unenhanced_sommerfeld_coefficient_mJ_per_K2_per_mol_of_atoms": 0.55, "density_g_per_cm3": 4.62, "volume_Å3_per_atom": 27.87, "magnetic_order": "none", "dimensions_of_bonding": 3, "is_polar": false, "nearest_neighbours_Å": {"As–As": 2.61, "Na–As": 2.86, "Ba–As": 3.35}, "neighbours": {"Na": "5 As at 2.86 to 3.10 Å", "Ba": "9 As at 3.35 to 3.66 Å", "As1": "2 As at 2.61 Å, 2 Na at 2.86 and 2.89 Å and 5 Ba (1 at 3.40, 2 at 3.49 and 2 at 3.66 Å)", "As2": "2 As at 2.61 Å (125° apart), 3 Na (1 at 2.96 and 2 at 3.10 Å) and 4 Ba (2 at 3.35 and 2 at 3.57 Å)"}, "shortest_distances_of_other_pairs_Å": {"Na–Na": 3.41, "Na–Ba": 3.88}, "lowest_mixture_of_other_formulas": [{"formula": "Ba3As4", "space_group": "Fdd2", "share_of_atoms": 0.51, "formation_energy_eV_per_atom": -1.213, "structure_is_by_analogy": true}, {"formula": "Na5As4", "space_group": "C2/m", "share_of_atoms": 0.375, "formation_energy_eV_per_atom": -0.518, "structure_is_from": "the Materials Project"}, {"formula": "Na4Ba3As4", "space_group": "Immm", "share_of_atoms": 0.115, "formation_energy_eV_per_atom": -0.985, "structure_is_by_analogy": true}], "energy_above_that_mixture_meV_per_atom": 42}, "notes_on_the_results": {"notes": ["Through its 5 As, Na shares faces with 3 Ba, edges with 2 Na and 4 Ba, and corners with 4 Na (Na–As–Na 96 to 134°) and 5 Ba. Through its 9 As, Ba shares faces with 3 Na and 6 Ba, edges with 4 Na and 4 Ba, and corners with 5 Na and 4 Ba.", "The relaxed crystal is itself among the listed phases, one from Alexandria.", "No moments survive from a start with parallel spins.", "Its electrons could fill whole bands, but these overlap the next by at least 1.96 eV."], "on_the_method": {"known_error": "On compounds with a large volume per atom in our tests, it missed measured formation enthalpies by 0.06 eV per atom and volumes by 1.7% on average. Its competing phases and elements may have used any of our builds. Put on one zero, their energies agreed within 0.13 meV per atom in nine of ten, but about one magnetic run in fifty ended in another state."}}, "run_times": {"relaxation_and_ground_state": ["The learned potential PET-MAD, first guess at the structure, which DFT may not use (16 atoms): 8 s on 4 vCPUs (AMD EPYC).", "r²SCAN+rVV10 single point (16 atoms, 24 k-points, spin-polarised): 27 s on 4 vCPUs (Intel Xeon).", "r²SCAN+rVV10 single point, 3 runs (16 atoms): from 4 s (90 k-points, light settings) to 22 s (216 k-points) on 16 vCPUs (Intel Xeon), summing to 39 s.", "r²SCAN+rVV10 relaxation, 2 runs (16 atoms): 28 s (96 k-points, 9 steps) and 38 s (216 k-points, 6 steps) on 16 vCPUs (Intel Xeon).", "r²SCAN+rVV10 single point with band energies (16 atoms, 120 k-points, bands at 126 k-points): 27 s on 16 vCPUs (Intel Xeon).", "Together these used 38 vCPU-minutes."]}}